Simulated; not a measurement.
{"formula": "Ca2SiB2O7", "space_group": "P-42_1m", "property": "point defect", "of": {"defect": "Si on B's site"}, "method": {"name": "r²SCAN supercell at one k-point, searched from several starting structures in PBEsol, corrected for its size, and set against HSE06's band edges", "program": "VASP 6.6.1, with our DFT code for the band edges and the permittivity, and pydefect 0.10.1 for the correction"}, "notes": ["Charges from +1 to −3 were calculated, in a supercell of 96 atoms whose images lie 10.0 Å apart. There, at one mean-value k-point, away from Γ, VASP relaxed 20 defect structures with PBEsol, and then, with r²SCAN, the best at each charge that the defect held. A relaxation stops, often at its first step in the second functional, once it is predicted to gain under 4 meV more in the first or 8 meV in the second, and that gain is counted. One that runs out of steps may have up to 50 meV left. The size correction (after Kumagai and Oba) uses a static permittivity of 7.6 to 9.4 by axis.", "The remaining notes are on the crystal's structure and ground state.", "The gap in r²SCAN is typically 20 to 30% too narrow, by our tests."], "caution": "Some of these results are doubtful; see the notes after them.", "structure": {"cell": {"a": 7.103, "c": 4.806}, "sites": [["Ca", "4e", 0.1604, 0.6604, 0.4895], ["Si", "2a", 0, 0, 0], ["B", "4e", 0.3671, 0.8671, 0.0381], ["O", "2c", 0, 0.5, 0.8413], ["O", "4e", 0.3559, 0.8559, 0.7513], ["O", "8f", 0.0788, 0.1763, 0.813]], "relaxed_in": "r²SCAN", "starting_structure": "a measured one from the Crystallography Open Database"}, "values": {"host_band_gap_eV": 7.72, "stable_charges": [1, -1, -3], "transition_levels": [{"charges": "+1/-1", "above_valence_band_eV": 5.5, "below_conduction_band_eV": 2.22}, {"charges": "-1/-3", "above_valence_band_eV": 6.49, "below_conduction_band_eV": 1.23}], "formation_energy_with_fermi_level_at_valence_band_top_eV": {"+1": -3.3, "0": 3.02, "-1": 7.71, "-2": 14.74, "-3": 20.69}, "formation_energy_with_fermi_level_in_mid_gap_eV": 0.57, "growth_for_these_energies": {"favours_the_defect": "most", "chemical_potentials_from_elements_at_0_K_eV": {"Si": -0.47, "B": -0.16}, "in_equilibrium_with": ["solid CaSiO₃ from the Materials Project", "solid B₆O from the Materials Project", "solid CaSi₂B₂O₈ from the Materials Project"]}, "opposite_growth": {"chemical_potentials_from_elements_at_0_K_eV": {"Si": -7.15, "B": -5.09}, "in_equilibrium_with": ["O₂ gas at 1000 K and 1 bar", "solid CaB₂O₄ from the Materials Project", "solid Ca₂B₂O₅ from the Materials Project"], "adds_to_formation_energy_eV": 1.74}}, "ground_state": {"method": "r²SCAN", "program": "our DFT code", "energy_above_hull_meV_per_atom": 0, "magnetic_order": "none"}, "notes_on_the_results": {"notes": ["Aligned by the mean electrostatic potential, HSE06's valence-band top lies 0.83 eV below r²SCAN's, and its conduction-band bottom 0.28 eV above r²SCAN's, whose gap is 6.62 eV with the supercell's settings. Unless it is said below, a deep level stays put while those edges move, so its depth changes by that edge's shift.", "The level (+1/−1) takes more than one electron at once (negative U), and there the charge 0 lies 0.81 eV higher. The level (−1/−3) takes more than one electron at once (negative U), and there the charge −2 lies 0.54 eV higher.", "At a charge of +1, it has 4 O at 1.57 to 1.65 Å, where B had 4 O at 1.38 to 1.58 Å. At a charge of −1, it has 3 O at 1.60 to 1.75 Å, where B had 4 O at 1.38 to 1.58 Å (of which 1 O is now 2.66 Å away), and lies 0.3 Å off the site, and one O atom has moved 1.2 Å away from the defect's site. At a charge of −3, it has 2 O at 1.64 to 1.76 Å, where B had 4 O at 1.38 to 1.58 Å (of which 2 O are now 2.83 Å away), and lies 0.5 Å off the site, and 2 O atoms have moved 1.2 Å away from the defect's site.", "O₂ is taken as no richer than at 1000 K and 1 bar, and all else is at 0 K. With the Fermi level less than 3.30 eV above the valence-band top, or less than 0.83 eV below the conduction-band bottom, its energy is below zero, so it would form until it had pushed the Fermi level back.", "Only the nearest neighbours are listed, so longer bonds may be left out. HSE06 often makes so wide a gap too narrow, by a few tenths of an eV or, in the widest, by over 2 eV, so levels may lie further from one edge or both than is given, and one just inside the true gap may be missed. The edges' error also passes into the formation energies of charged states, and of those with a shallow or localised carrier."], "on_the_method": {"known_error": "This sort of defect wasn't checked systematically, but donors' levels deeper than 0.1 eV were 0.4 eV from measured ones on average, and anion vacancies' 0.6 eV; formation energies were 0.5 eV off for Schottky and Frenkel pairs, nearly all in halides, and a like calculation of neutral oxygen vacancies was 0.8 eV off."}}, "run_times": {"this_property": ["Our DFT code, r²SCAN single point (24 atoms, 48 k-points): 16 s on 4 vCPUs (Intel Xeon).", "Our DFT code, HSE06 single point with band energies (24 atoms, 36 k-points, bands at 1 k-point): 24 s on 16 vCPUs (AMD EPYC).", "Our DFT code, r²SCAN single point with band energies (24 atoms, 108 k-points, bands at 4 k-points): 21 s on 4 vCPUs (Intel Xeon).", "Our DFT code, r²SCAN DFPT Γ-point phonons, permittivity and Born charges with their ground state (24 atoms, 48 k-points, further k-points of its own for the field's response): 52 s on 16 vCPUs (AMD EPYC).", "pydefect, finite-size charge corrections, 21 runs: 1 to 2 s each on 4 vCPUs (AMD EPYC), summing to 27 s.", "Its runs, timed or not, include those on the perfect crystal, and any on an element, but not those behind its hull of competing phases."]}}